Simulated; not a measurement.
{"formula": "CoNb2O6", "space_group": "Pbcn", "property": "relaxed structure and ground state", "method": {"name": "r²SCAN+rVV10", "program": "dft", "in_general": "The crystal is relaxed with density functional theory in a plane-wave PAW code, using r²SCAN+rVV10, with spin. That is r²SCAN, a meta-GGA functional, with the nonlocal rVV10 term for dispersion forces. DFT starts from a learned potential's guess (PET-MAD or PET-OMat) where that lies near the starting structure, and from the starting structure too where the guess goes far. A few collinear magnetic orders are tried wherever a moment survives, and the relaxation keeps the starting symmetry unless such an order lowers it. All this is at 0 K, for perfectly ordered crystals, without zero-point energy, spin–orbit coupling or a Hubbard U."}, "caution": "Some of these results are doubtful; see the notes after them.", "structure": {"cell": {"a": 14.064, "b": 5.7, "c": 5.019}, "sites": [["Co", "4c", 0, 0.1565, 0.25], ["Nb", "8d", 0.1592, 0.3176, 0.7439], ["O", "8d", 0.0782, 0.1171, 0.909], ["O", "8d", 0.0943, 0.3934, 0.4193], ["O", "8d", 0.2444, 0.3781, 0.0727]], "relaxed_in": "r²SCAN+rVV10", "starting_structure": "a measured one from the Crystallography Open Database", "before_relaxation": {"space_group": "Pbcn", "cell": {"a": 14.148, "b": 5.712, "c": 5.045}, "sites": [["Co", "4c", 0, 0.1818, 0.25], ["Nb", "8d", 0.1616, 0.3242, 0.7445], ["O", "8d", 0.0753, 0.1153, 0.8884], ["O", "8d", 0.0952, 0.3966, 0.4329], ["O", "8d", 0.2477, 0.3762, 0.0693]]}}, "values": {"volume_Å3_per_atom": 11.18, "density_g_per_cm3": 5.63, "formation_energy_eV_per_atom": -2.588, "cohesive_energy_eV_per_atom": 6.55, "band_gap_eV": 1.41, "least_direct_gap_eV": 1.43, "magnetic_order": "ferromagnetic", "net_spin_moment_μB_per_formula_unit": 3.0, "largest_atomic_spin_moment_μB": 2.54}, "measured": ["Measured at an unlisted temperature: a = 14.148 Å, b = 5.712 Å and c = 5.045 Å (Weitzel, Zeitschrift für Kristallographie 144, 238, 1976; COD 8103680). The relaxed volume is 1.3% smaller. In the measured cell, the relaxed fractional coordinates put every atom within 0.15 Å of its measured place."], "notes_on_the_results": {"notes": ["Relaxed CoNb₂O₆: space group Pbcn, 36 atoms in the primitive cell, 11.18 Å³ per atom, 5.63 g/cm³", "Neighbours: Co has 6 O (2 at 2.05 and 4 at 2.07 Å) [CoO₆ octahedron, angles 82 to 99°]. Nb has 6 O at 1.81 to 2.28 Å [NbO₆ octahedron, uneven bonds, angles 76 to 106°]. O1 has 1 Nb at 1.81 Å and 2 Co at 2.05 and 2.07 Å. O2 has 2 Nb at 1.92 and 2.08 Å and 1 Co at 2.07 Å. O3 has 3 Nb (1 at 1.95, 1 at 2.07 and 1 at 2.28 Å). The shortest Co–Co distance is 3.08 Å, Nb–Nb 3.26 Å and Co–Nb 3.46 Å.", "Formation energy: −2.588 eV per atom, from ferromagnetic fcc Co (space group Fm-3m, lower in r²SCAN+rVV10 than its usual form), bcc Nb (space group Im-3m) and O₂ molecules.", "Magnetism: undecided, since the lowest states are too close to rank with confidence. One has opposed spins and no net moment, and the results here are for another, which is ferromagnetic, with a net moment of 3.00 μB per formula unit (μ₀M = 0.348 T). The moments within atomic spheres, whose radii are about 0.4 of each atom's shortest bond and so grow with it, are Co 2.54, O1 0.06 μB.", "No state is clearly lower than this one, of those found from 12 collinear starts. On the structure relaxed from parallel spins, rougher runs with fewer k-points give the states these energies in meV per Co, by the share of Co–Co pairs that are opposed: none at 3.08 Å, all at 4.65 Å, all at 5.70 Å and half at 7.54 Å, −0.6; none at 3.08 Å, none at 4.65 Å, none at 5.70 Å and half at 7.54 Å, 0.0; none at 3.08 Å, none at 4.65 Å, none at 5.70 Å and all at 7.54 Å, 0.0; parallel, 0; all at 3.08 Å, all at 4.65 Å, none at 5.70 Å and none at 7.54 Å, +4.3. With the full k-points, and relaxed only where that promised a gain, the best other state lies 0.6 meV per Co lower. That is within these runs' error, and here parallel spins are shown. The gap depends on the order: in r²SCAN+rVV10 and on the same k-points, the other state, with opposed spins and no net moment, has a gap that is 0.08 eV wider. The list leaves out further states, from +0.7 up.", "Band gap (r²SCAN+rVV10): 1.41 eV, indirect, from Γ to a point near k = (0, 0.3, 0). Both edges belong to the minority spin. The least direct gap within one spin is 1.43 eV, at Γ. Here k is in the reciprocal axes of the conventional cell."]}, "run_times": {"this_calculation": ["The learned potential PET-OMat, first guess at the structure, which DFT may not use (36 atoms): 11 s on 4 vCPUs (Intel Xeon).", "r²SCAN+rVV10 single point, 18 runs (spin-polarised): from 8 s (36 atoms, 18 k-points, light settings) to 83 s (72 atoms, 48 k-points) on 16 vCPUs, summing to 8.6 min.", "r²SCAN+rVV10 single point, 2 runs (36 atoms, light settings): 16 s (18 k-points) and 32 s (16 k-points, spin-polarised) on 4 vCPUs (AMD EPYC).", "r²SCAN+rVV10 relaxation (36 atoms, 24 k-points, spin-polarised, 6 steps): 47 s on 16 vCPUs (Intel Xeon).", "r²SCAN+rVV10 single point with band energies, 2 runs (36 atoms, 96 k-points, spin-polarised): 36 s (bands at 11 k-points) and 39 s (bands at 49 k-points) on 16 vCPUs.", "Together these used 2.9 vCPU-hours."]}}